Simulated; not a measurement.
{"formula": "BaSeO3", "space_group": "P2_1/m", "property": "infrared spectrum", "method": {"name": "r²SCAN, from the harmonic vibrations at Γ and the Born charges", "program": "dft", "known_error": "In our tests of r²SCAN on 200 measured infrared and Raman lines of 41 crystals, half of the frequencies were within 1.6% and nine in ten within 7%, soft ones worst, but no intensity was compared with a measurement."}, "notes": ["By symmetry, the optical modes are 9Ag + 6Bg, seen in Raman spectra alone; and 5Au + 7Bu, seen in infrared spectra alone.", "The lines are at their harmonic, transverse frequencies. Stability away from Γ wasn't calculated. Only some are described one by one, mostly the strongest. Intensities are areas, averaged over directions and for a mole of the formula as it's written. A relative one has the largest as 100, and is null where symmetry forbids the line. Brackets give the direction of the field that is absorbed. Only the main shares of the kinetic energy are given. A line with no motion named may still stretch bonds.", "The remaining notes are on the crystal's structure and ground state.", "The gap in r²SCAN is typically 20 to 30% too narrow, by our tests."], "caution": "Some of these results are doubtful; see the notes after them.", "values": {"infrared_active_lines": 12, "strongest_line_cm-1": 707, "its_intensity_km_per_mol": 636, "total_intensity_km_per_mol": 2205, "highest_polar_longitudinal_frequency_cm-1": 814, "lines": [{"frequency_cm-1": 70, "symmetry": "Bg", "relative_intensity": null, "raman_active": true, "kinetic_energy": "Ba 51%, Se 37%"}, {"frequency_cm-1": 119, "symmetry": "Bu (⊥ b)", "relative_intensity": 14, "raman_active": false, "kinetic_energy": "Ba 46%, Se 34%, O 21%"}, {"frequency_cm-1": 129, "symmetry": "Bu (⊥ b)", "relative_intensity": 16, "raman_active": false, "kinetic_energy": "Ba 47%, Se 37%, O 17%"}, {"frequency_cm-1": 173, "symmetry": "Au (∥ b)", "relative_intensity": 13, "raman_active": false, "kinetic_energy": "O 95%", "motion": "turns SeO₃ groups"}, {"frequency_cm-1": 392, "symmetry": "Bu (⊥ b)", "relative_intensity": 18, "raman_active": false, "kinetic_energy": "O 90%", "motion": "bends SeO₃ groups"}, {"frequency_cm-1": 429, "symmetry": "Bu (⊥ b)", "relative_intensity": 32, "raman_active": false, "kinetic_energy": "O 74%, Se 26%", "motion": "bends SeO₃ groups"}, {"frequency_cm-1": 707, "symmetry": "Au (∥ b)", "relative_intensity": 100, "raman_active": false, "kinetic_energy": "O 80%, Se 20%", "motion": "stretches Se–O antisymmetrically"}, {"frequency_cm-1": 722, "symmetry": "Bu (⊥ b)", "relative_intensity": 100, "raman_active": false, "kinetic_energy": "O 81%, Se 19%", "motion": "stretches Se–O antisymmetrically"}, {"frequency_cm-1": 793, "symmetry": "Bu (⊥ b)", "relative_intensity": 18, "raman_active": false, "kinetic_energy": "O 89%", "motion": "stretches Se–O symmetrically"}, {"frequency_cm-1": 803, "symmetry": "Ag", "relative_intensity": null, "raman_active": true, "kinetic_energy": "O 88%", "motion": "stretches Se–O symmetrically"}], "all_absorbing_lines_cm-1": [90, 119, 129, 153, 173, 206, 363, 392, 429, 707, 722, 793], "their_relative_intensities": [12, 14, 16, 1, 13, 13, 10, 18, 32, 100, 100, 18]}, "structure": {"cell": {"a": 4.709, "b": 5.66, "c": 6.865, "beta": 107.1}, "sites": [["Ba", "2e", 0.1567, 0.25, 0.2923], ["Se", "2e", 0.4321, 0.25, 0.8383], ["O", "2e", 0.8067, 0.25, 0.8812], ["O", "4f", 0.3236, 0.017, 0.677]], "relaxed_in": "r²SCAN", "starting_structure": "a calculated one from the Materials Project"}, "ground_state": {"method": "r²SCAN", "program": "dft", "energy_above_hull_meV_per_atom": 0, "magnetic_order": "none"}, "notes_on_the_results": {"notes": ["The second strongest line, at 722 cm⁻¹, is 100% as strong as the strongest, so a small error could make them change places.", "The Born charges, as means over directions and each element's atoms, are 2.73 for Ba, 2.37 for Se and −1.70 for O."]}, "run_times": {"this_property": ["r²SCAN DFPT Γ-point phonons, permittivity and Born charges with their ground state (10 atoms, 60 k-points, 96-point k-mesh for the field's response in a reduced basis): 99 s on 16 vCPUs (AMD EPYC)."]}}